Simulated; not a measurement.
{"formula": "PbOsF7", "space_group": "P-1", "property": "Mössbauer parameters", "of": {"nucleus": "189Os"}, "method": {"name": "r²SCAN+rVV10", "program": "dft", "known_error": "These runs use the DFT code's usual PAW data, as the ground state did."}, "notes": ["The parameters are for atoms at rest. Velocities are for the γ ray of 36.2 keV. The coupling is eQVzz, for the ground level's tabulated quadrupole moment Q of +860 mb (Stone, IAEA, INDC(NDS)-0833, 2021).", "The hyperfine field rests on the calculated magnetic order, leaves out its orbital and dipolar parts, which can be as large, and isn't given as a value. It has hardly been tested at this nucleus, and may be several times off.", "The isomer shift is against a source of ¹⁸⁹Ir, from the density at the nucleus by a straight line that is fitted to the measured shifts of 5 sites. So few sites, none of them in an alloy, make the known error itself unsure, and three of them are complex ions, which we calculated in salts of our own choice. We haven't compared this nucleus's calculated couplings with measured ones.", "Spin–orbit coupling is left out, which can move the gradients at and beside Pb and Os. In our tests it moved some heavy elements' by next to nothing, and Bi's in Bi₂Se₃ by over half.", "The gradients are those of the magnetic state, whose order, uneven filling of the orbitals or slight distortion can give a site a gradient or an asymmetry that the structure's symmetry forbids.", "The gradient at Os depends on how its open d shell is filled, which spin–orbit coupling, left out here, can change. In our tests on four salts of Fe with nearly degenerate d orbitals, the splittings were mostly 1.6 to 3 times too large.", "The remaining notes are on the crystal's structure and ground state.", "Without a U, the gap in r²SCAN+rVV10 of a compound with moments on an open d shell can be several times too narrow.", "With spin–orbit coupling a gap in r²SCAN+rVV10 is usually too narrow, so it needn't be nearer the real one than the gap without.", "The magnetic orders were compared without spin–orbit coupling, which is strong on Os, and can change which is lowest.", "r²SCAN+rVV10 can choose the wrong magnetic order, or give one to a crystal that really has none."], "caution": "The crystal's structure or ground state is in some doubt; see the notes after the results.", "structure": {"cell": {"a": 4.656, "b": 7.334, "c": 7.517, "alpha": 106.6, "beta": 102.21, "gamma": 90.44}, "sites": [["Pb", "2i", 0.1701, 0.3519, 0.2938], ["Os", "2i", 0.3509, 0.1847, 0.7826], ["F", "2i", 0.0492, 0.0571, 0.842], ["F", "2i", 0.1118, 0.1844, 0.5444], ["F", "2i", 0.2116, 0.4208, 0.9002], ["F", "2i", 0.2815, 0.5642, 0.5924], ["F", "2i", 0.3447, 0.6852, 0.2747], ["F", "2i", 0.4153, 0.8037, 0.9764], ["F", "2i", 0.4829, 0.9472, 0.6689]], "relaxed_in": "r²SCAN+rVV10", "starting_structure": "a guess, made by putting other elements into another crystal's structure, and relaxing or resizing it with learned potentials"}, "values": {"sites": {"Os": {"isomer_shift_mm_per_s": 0.24, "quadrupole_coupling_mm_per_s": 2.56, "Vzz_1e21_V_per_m2": 3.59, "asymmetry": 0.11, "Vzz_axis": "at 65° to its shortest bond (to F)", "contact_hyperfine_field_T": null}}}, "ground_state": {"method": "r²SCAN+rVV10", "program": "dft", "energy_above_hull_meV_per_atom": 0, "magnetic_order": "antiferromagnetic"}, "notes_on_the_results": {"notes": ["At Os the calculation gives a contact hyperfine field of size 133.5 T.", "By Löwdin's projections in the DFT code, Os's d orbitals hold 5.35 electrons, and dxy + dx²−y² − (dxz + dyz)/2 − dz² is −0.01, with z along the axis of Vzz. These counts move charge from anions to cations, so they compare only between sites with like neighbours, and to about 0.03 electron. A positive imbalance makes Vzz more positive, but uneven p orbitals, which aren't counted, often outweigh it.", "The remaining notes are on the crystal's structure and ground state.", "The ground state's band edges weren't searched for again with spin–orbit coupling, so its gap with that may be too wide."]}, "run_times": {"this_property": ["r²SCAN+rVV10 single point with electric field gradients (36 atoms, 80 k-points, spin-polarised): 51 s on 16 vCPUs (Intel Xeon).", "r²SCAN+rVV10 single point (36 atoms, 80 k-points, spin-polarised): 96 s on 16 vCPUs (Intel Xeon).", "Together these used 39 vCPU-minutes."]}}